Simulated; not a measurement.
{"material": "amorphous SiO₂/largely crystalline HfO₂ with an oxide layer of 50% P and 50% V, at 10.9×10¹⁴ cations/cm²", "family": "thinner and thicker dipole layers between amorphous silica and largely crystalline hafnia", "design": {"dopant": "P", "codopant": "V", "share": 50, "cations": 12}, "added_cations_1e14_per_cm2": {"P": 5.44, "V": 5.44}, "method": "Learned potentials made this structure. NEP89 quenched the two films, and PET-MAD relaxed them, and then, with every mass set to 25 u, melted the middle of the stack at 5000 K, held it at 3200 K for 4.5 ps, cooled it to 1400 K in 9 ps and then to 100 K, and relaxed it. r²SCAN at 500 eV (PAW, Γ point, dipole correction) then relaxed it for up to 12 steps, towards 0.12 eV/Å. Atoms tagged 0 stayed where the potentials put them, and those tagged 2 moved as one body. The undoped stacks' and crystalline oxides' values were calculated beforehand in the DFT code, with the same PAW files. A threshold shift is the vacuum step of a blank, which is the same stack with a layer of HfO₂, less this stack's. In trials with P alone, at eight cations a cell, no chain of bonds joined the silica to the hafnia in 3 of 16 cells. The shift of such a cell is that of two separate faces with the oxide between them, and not of a bonded gate stack. The blank's layer has as many cations as this one. What HSE06 adds to the blank is taken from a blank with eight. No cell was tested for whether bonds still join the silica to the hafnia.", "check_against_measurements": "At this dose the method failed its check. With La, Al and Y, mean shifts from the blank were 0.37 V off, where predicting no shift gives 0.29, though the three came out in the measured order. From the stack with no layer, which wasn't the check's zero, they were 0.20 V off. The measured values were interpolated or scaled from other doses, and the other elements and quantities are unchecked at this one. No measured shift was compared for P. No measured shift was compared for V.", "limits": "There is no silicon channel, gate metal or fixed charge, and the layer was put at the interface by hand. The potentials have no explicit long-range electrostatics. PET-MAD's energies favour large dipoles more than r²SCAN's do, so it probably exaggerates differences between layers. The slab's free faces can set its gap. The melt's height is fixed by an assumed volume for each oxide, which the added thickness mostly repeats.", "note": "This is one small glass. Its step scatters from glass to glass by 0.6 to 1.2 V, depending on the layer, so only the mean of many is a prediction. A state's shares are as the DFT code divides it among the atoms, and another division would give other shares.", "zero_of_the_shifts": "The blank only adds HfO₂ to HfO₂, which should shift nothing, yet its vacuum step lies 0.41 ± 0.05 V from that of the stack with no layer, for an unknown cause. So the zero of these shifts is unsure by about that much, and those from the blank were mostly more negative than the measured ones.", "r2SCAN": {"vacuum_step_hafnia_less_silica_eV": 0.084, "slab_gap_eV": 1.504, "highest_filled_state_shares": {"O": 0.96, "Si": 0.0, "Hf": 0.04, "V": 0.0, "P": 0.0}, "lowest_empty_state_shares": {"O": 0.26, "Si": 0.01, "Hf": 0.02, "V": 0.71, "P": 0.0}, "threshold_shift_V": -0.784, "largest_force_left_eV_per_angstrom": 0.06, "dopants": {"P": {"effective_coordination_number": 3.92, "oxygen_bond_angstrom": 1.536, "share_of_its_oxygens_on_Si": 0.14, "share_of_its_oxygens_on_Hf": 0.45}, "V": {"effective_coordination_number": 3.94, "oxygen_bond_angstrom": 1.738, "share_of_its_oxygens_on_Si": 0.11, "share_of_its_oxygens_on_Hf": 0.56}}, "Si_O_Si_bridges": 45, "oxygens_on_one_Si": 6, "O_O_bonds": 0}, "structure_from_the_learned_potentials": {"cell_angstrom": [10.5, 10.5, 32.0], "elements": "O O O O O O Si Si O Si Si O Si Si O O O Si O O O O O Si O Si O O O O O O Si O O Si Si Si O Si O O O O Si O O O Si O O Si Si Si O Si O O O Si O Si O O O Si O O O Si O O O Hf O Hf O O Hf O O O O O Hf Hf O O O O O O Hf O Hf O O O O Hf O O O O O O Hf Hf Hf Hf O O Hf O O O Hf Hf O O O Hf O O O Hf Hf Hf O Hf O O O Hf Hf O O Hf O O O O O Hf O V O O O O P V O V O O O O V O O P O P P O O O O O O V O O O V P O O O O O O O P O", "tags": "010010110101110000001111100001100101110110010101000011100010001111111111211221122212122212112112111122211112121122222122212122222121121112112111111111111111111111111111111111111111111111", "positions_angstrom": [[6.141, 8.973, 7.349], [10.462, 3.826, 12.015], [9.391, 1.949, 9.109], [10.166, 5.298, 6.303], [0.935, 7.815, 9.949], [6.963, 2.756, 8.461], [8.343, 3.202, 9.237], [10.335, 10.429, 12.184], [1.742, 6.793, 5.531], [4.794, 8.488, 10.236], [8.683, 5.002, 6.909], [9.124, 0.366, 11.184], [8.846, 3.801, 12.239], [5.224, 0.569, 13.464], [5.403, 3.307, 6.503], [3.148, 7.397, 7.707], [1.824, 9.548, 8.032], [3.17, 6.574, 6.303], [3.683, 3.306, 8.481], [4.172, 9.455, 9.098], [6.422, 8.763, 10.357], [8.545, 2.759, 13.443], [9.053, 7.089, 10.906], [3.318, 3.547, 10.064], [4.373, 6.954, 10.05], [0.199, 6.823, 6.053], [8.494, 9.266, 6.625], [4.538, 7.1, 5.574], [6.724, 8.22, 5.053], [3.122, 2.167, 10.884], [3.829, 3.51, 14.775], [7.877, 6.436, 6.688], [0.592, 8.653, 8.619], [1.979, 4.425, 10.437], [10.077, 9.801, 9.102], [9.043, 0.418, 9.557], [0.062, 7.536, 11.28], [6.252, 8.894, 11.989], [7.638, 0.006, 8.863], [7.774, 6.489, 11.713], [5.15, 10.298, 14.878], [3.407, 5.007, 6.554], [8.854, 4.558, 8.482], [0.83, 6.328, 12.006], [5.357, 8.448, 5.992], [8.326, 5.28, 12.647], [4.016, 9.436, 6.334], [1.284, 0.496, 11.699], [8.147, 7.855, 5.843], [7.968, 3.675, 6.223], [6.979, 1.038, 6.516], [7.304, 10.127, 7.336], [2.581, 1.322, 12.142], [5.298, 5.64, 9.976], [6.273, 3.772, 15.311], [4.506, 4.257, 7.47], [0.11, 7.644, 7.455], [5.345, 5.358, 8.383], [7.132, 7.692, 12.632], [3.329, 9.028, 7.782], [9.567, 7.525, 5.075], [6.842, 2.643, 6.851], [8.137, 3.404, 10.832], [6.948, 4.037, 19.698], [1.512, 8.328, 16.705], [8.998, 1.544, 14.418], [4.574, 4.369, 10.651], [9.992, 0.556, 13.62], [6.741, 5.907, 10.618], [1.239, 4.799, 11.83], [10.488, 8.825, 12.252], [3.803, 0.48, 12.725], [10.352, 3.598, 26.945], [1.583, 0.957, 22.864], [2.42, 4.877, 17.665], [10.35, 10.289, 25.419], [5.1, 9.17, 25.132], [0.038, 2.343, 22.382], [3.096, 3.975, 21.558], [5.1, 6.448, 24.933], [5.101, 3.919, 25.123], [6.848, 3.599, 26.942], [3.376, 0.022, 23.279], [8.6, 9.174, 25.126], [8.792, 1.19, 22.697], [6.85, 5.037, 25.413], [10.353, 6.405, 26.884], [10.348, 1.155, 26.896], [6.176, 0.398, 17.279], [1.599, 9.169, 25.128], [9.776, 2.078, 15.767], [10.314, 5.593, 23.438], [1.599, 7.696, 26.516], [8.797, 4.936, 21.451], [5.216, 0.05, 19.292], [8.601, 3.924, 25.13], [7.74, 0.717, 15.001], [7.141, 8.627, 16.302], [2.83, 6.331, 15.28], [7.202, 7.485, 18.067], [5.108, 1.198, 24.935], [8.6, 6.451, 24.93], [3.347, 8.845, 26.947], [7.099, 10.209, 23.356], [6.922, 2.121, 22.837], [9.024, 1.127, 18.205], [4.794, 1.397, 22.583], [1.6, 2.45, 26.521], [8.582, 6.438, 22.778], [5.1, 7.698, 26.519], [1.545, 10.329, 21.013], [0.894, 10.248, 18.252], [10.352, 5.035, 25.413], [3.351, 6.402, 26.888], [1.605, 6.446, 24.93], [10.348, 8.846, 26.943], [3.35, 10.283, 25.418], [2.331, 1.077, 19.317], [6.849, 6.405, 26.887], [6.85, 8.847, 26.945], [8.601, 1.204, 24.935], [0.628, 4.19, 17.444], [1.602, 3.917, 25.126], [7.327, 8.015, 22.127], [3.351, 3.596, 26.943], [3.351, 5.035, 25.413], [8.599, 7.701, 26.515], [5.102, 2.451, 26.517], [3.353, 1.154, 26.888], [6.998, 3.814, 21.794], [1.596, 1.197, 24.938], [2.982, 2.452, 22.876], [3.143, 5.282, 23.151], [6.85, 10.289, 25.42], [10.331, 3.723, 20.778], [4.0, 1.217, 20.688], [3.806, 0.902, 18.144], [8.601, 2.451, 26.522], [1.125, 2.104, 17.721], [7.006, 5.212, 23.223], [6.855, 1.156, 26.895], [10.341, 10.457, 23.331], [1.303, 4.997, 21.458], [1.54, 6.44, 22.811], [8.318, 10.217, 21.308], [7.79, 2.719, 19.133], [10.165, 9.97, 16.281], [6.274, 8.908, 18.926], [6.443, 10.368, 12.632], [5.57, 2.178, 13.596], [7.114, 9.513, 21.974], [10.268, 1.106, 17.181], [3.473, 7.04, 17.845], [4.249, 5.651, 18.486], [3.741, 5.139, 19.995], [2.261, 4.575, 13.121], [9.664, 3.531, 18.836], [2.108, 2.188, 13.476], [6.616, 10.193, 15.904], [2.414, 8.093, 21.896], [10.193, 7.27, 21.536], [2.337, 3.516, 14.244], [5.775, 10.026, 21.386], [5.293, 3.629, 14.095], [6.501, 4.314, 16.799], [5.083, 4.346, 17.384], [7.192, 5.659, 16.805], [1.748, 2.793, 20.275], [5.72, 6.364, 18.853], [9.808, 8.217, 18.041], [6.679, 1.508, 19.455], [2.093, 6.526, 16.652], [4.612, 8.697, 11.868], [5.048, 3.417, 21.78], [0.429, 5.892, 16.477], [10.119, 7.148, 19.782], [2.188, 8.918, 20.634], [1.404, 3.638, 15.379], [8.421, 7.025, 19.596], [1.23, 8.158, 19.709], [5.424, 4.7, 13.134], [7.388, 3.186, 17.334], [3.387, 9.324, 19.796], [8.569, 2.473, 20.896], [0.372, 9.077, 17.348], [0.212, 5.692, 19.244]]}, "structure_after_r2SCAN": {"cell_angstrom": [10.5, 10.5, 32.0], "elements": "O O O O O O Si Si O Si Si O Si Si O O O Si O O O O O Si O Si O O O O O O Si O O Si Si Si O Si O O O O Si O O O Si O O Si Si Si O Si O O O Si O Si O O O Si O O O Si O O O Hf O Hf O O Hf O O O O O Hf Hf O O O O O O Hf O Hf O O O O Hf O O O O O O Hf Hf Hf Hf O O Hf O O O Hf Hf O O O Hf O O O Hf Hf Hf O Hf O O O Hf Hf O O Hf O O O O O Hf O V O O O O P V O V O O O O V O O P O P P O O O O O O V O O O V P O O O O O O O P O", "tags": "010010110101110000001111100001100101110110010101000011100010001111111111211221122212122212112112111122211112121122222122212122222121121112112111111111111111111111111111111111111111111111", "positions_angstrom": [[6.141, 8.973, 7.349], [10.493, 3.881, 11.944], [9.391, 1.949, 9.109], [10.166, 5.298, 6.303], [0.948, 7.822, 9.945], [6.963, 2.756, 8.461], [8.344, 3.202, 9.238], [10.347, 10.454, 12.186], [1.742, 6.793, 5.531], [4.795, 8.503, 10.249], [8.683, 5.002, 6.909], [9.131, 0.374, 11.18], [8.882, 3.851, 12.211], [5.252, 0.673, 13.461], [5.403, 3.307, 6.503], [3.148, 7.397, 7.707], [1.824, 9.548, 8.032], [3.17, 6.574, 6.303], [3.683, 3.306, 8.481], [4.172, 9.455, 9.098], [6.415, 8.805, 10.364], [8.61, 2.818, 13.417], [9.068, 7.129, 10.896], [3.328, 3.59, 10.064], [4.388, 6.967, 10.05], [0.199, 6.823, 6.053], [8.494, 9.266, 6.625], [4.538, 7.1, 5.574], [6.724, 8.22, 5.053], [3.072, 2.237, 10.902], [3.872, 3.559, 14.748], [7.877, 6.436, 6.688], [0.592, 8.653, 8.619], [2.024, 4.531, 10.404], [10.077, 9.801, 9.102], [9.046, 0.418, 9.559], [0.076, 7.565, 11.285], [6.245, 8.936, 11.998], [7.638, 0.006, 8.863], [7.785, 6.533, 11.705], [5.165, 10.455, 14.898], [3.407, 5.007, 6.554], [8.854, 4.558, 8.482], [0.849, 6.373, 12.029], [5.357, 8.448, 5.992], [8.347, 5.321, 12.622], [4.016, 9.436, 6.334], [1.298, 0.526, 11.71], [8.147, 7.855, 5.843], [7.968, 3.675, 6.223], [6.979, 1.038, 6.516], [7.304, 10.127, 7.336], [2.577, 1.373, 12.167], [5.316, 5.653, 9.979], [6.298, 3.82, 15.328], [4.506, 4.257, 7.47], [0.11, 7.644, 7.455], [5.345, 5.358, 8.383], [7.141, 7.736, 12.619], [3.329, 9.028, 7.782], [9.567, 7.525, 5.075], [6.842, 2.643, 6.851], [8.141, 3.424, 10.825], [7.057, 4.215, 19.732], [1.596, 8.482, 16.684], [9.051, 1.613, 14.407], [4.612, 4.37, 10.652], [10.001, 0.581, 13.612], [6.76, 5.95, 10.6], [1.276, 4.855, 11.81], [10.502, 8.853, 12.249], [3.841, 0.562, 12.702], [10.454, 3.773, 26.973], [1.687, 1.1, 22.901], [2.598, 5.044, 17.639], [10.453, 10.463, 25.448], [5.203, 9.345, 25.161], [0.145, 2.471, 22.375], [3.209, 4.166, 21.568], [5.202, 6.623, 24.961], [5.204, 4.093, 25.151], [6.951, 3.774, 26.971], [3.481, 0.192, 23.292], [8.703, 9.348, 25.155], [8.891, 1.332, 22.719], [6.953, 5.212, 25.442], [10.455, 6.579, 26.913], [10.451, 1.33, 26.925], [6.28, 0.543, 17.282], [1.702, 9.344, 25.156], [9.847, 2.159, 15.716], [10.414, 5.786, 23.46], [1.702, 7.871, 26.545], [8.904, 5.079, 21.489], [5.332, 0.182, 19.307], [8.704, 4.098, 25.159], [7.762, 0.824, 14.964], [7.178, 8.759, 16.274], [2.888, 6.482, 15.213], [7.318, 7.617, 18.046], [5.21, 1.372, 24.964], [8.703, 6.626, 24.959], [3.45, 9.019, 26.975], [7.214, 10.349, 23.368], [7.022, 2.282, 22.864], [9.119, 1.323, 18.196], [4.886, 1.563, 22.6], [1.703, 2.624, 26.55], [8.676, 6.588, 22.81], [5.202, 7.872, 26.548], [1.668, 10.5, 20.999], [0.997, 10.422, 18.214], [10.455, 5.21, 25.442], [3.453, 6.577, 26.917], [1.707, 6.621, 24.959], [10.451, 9.021, 26.972], [3.453, 10.458, 25.447], [2.448, 1.26, 19.323], [6.952, 6.58, 26.916], [6.953, 9.022, 26.974], [8.704, 1.378, 24.964], [0.777, 4.389, 17.576], [1.705, 4.091, 25.155], [7.444, 8.166, 22.114], [3.454, 3.771, 26.972], [3.454, 5.209, 25.442], [8.702, 7.876, 26.544], [5.204, 2.626, 26.546], [3.455, 1.329, 26.916], [7.09, 3.973, 21.828], [1.699, 1.371, 24.967], [3.069, 2.612, 22.843], [3.26, 5.458, 23.162], [6.953, 10.464, 25.449], [10.438, 3.877, 20.83], [4.1, 1.357, 20.685], [3.908, 1.009, 18.147], [8.703, 2.625, 26.55], [1.205, 2.278, 17.709], [7.11, 5.38, 23.246], [6.957, 1.331, 26.924], [10.441, 10.615, 23.354], [1.39, 5.139, 21.529], [1.654, 6.601, 22.854], [8.429, 10.371, 21.32], [7.896, 2.888, 19.176], [10.218, 10.107, 16.289], [6.448, 9.059, 18.923], [6.438, 10.412, 12.629], [5.623, 2.281, 13.539], [7.228, 9.663, 21.986], [10.361, 1.268, 17.174], [3.602, 7.221, 17.77], [4.334, 5.827, 18.479], [3.806, 5.39, 20.004], [2.312, 4.592, 13.073], [9.75, 3.705, 18.89], [2.108, 2.226, 13.51], [6.654, 10.322, 15.9], [2.478, 8.26, 21.914], [10.292, 7.416, 21.518], [2.373, 3.576, 14.243], [5.892, 10.172, 21.395], [5.339, 3.715, 14.097], [6.569, 4.446, 16.79], [5.165, 4.491, 17.407], [7.233, 5.802, 16.715], [1.879, 3.022, 20.214], [5.823, 6.537, 18.821], [9.925, 8.365, 18.048], [6.767, 1.675, 19.467], [2.216, 6.691, 16.62], [4.606, 8.718, 11.875], [5.15, 3.567, 21.761], [0.55, 6.02, 16.524], [10.25, 7.283, 19.784], [2.299, 9.077, 20.641], [1.47, 3.772, 15.382], [8.564, 7.092, 19.539], [1.334, 8.341, 19.702], [5.465, 4.809, 13.158], [7.482, 3.361, 17.353], [3.534, 9.427, 19.836], [8.657, 2.617, 20.912], [0.466, 9.236, 17.336], [0.418, 5.825, 19.282]]}, "run_times": ["melt and quench of 2 cells with the learned potential PET-MAD, 64 runs (186 atoms): 2,482 to 6,458 s each on 4 vCPUs (AMD EPYC, Intel Xeon).", "r²SCAN relaxation, 127 runs (186 atoms): 178 to 1,046 s each on 16 vCPUs (AMD EPYC, Intel Xeon).", "HSE06 single point, 4 runs (186 atoms): 775 to 1,343 s each on 16 vCPUs (AMD EPYC, Intel Xeon)."]}